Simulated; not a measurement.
{"formula": "Tl2CdSiTe4", "space_group": "I-42m", "property": "effective masses", "method": {"name": "r²SCAN+rVV10 without spin–orbit coupling or phonons, as the bare bands' conductivity masses, averaged over each edge's carriers at 300 K", "program": "The DFT code and BoltzTraP2 26.3.1", "known_error": "Without spin–orbit coupling, masses in compounds of Tl, Pb, Bi, Po or At can be far off, and in our tests on two lead chalcogenides were about four times the measured ones or more."}, "notes": ["A carrier's mass is the harmonic mean over directions.", "The distance to the next band is the least at one k-point, among the states within 0.1 eV of the edge.", "Spin–orbit coupling on its heavy atoms can change the masses markedly.", "Coordinates of k are in the reciprocal axes of the conventional cell.", "The remaining notes are on the crystal's structure and ground state.", "Without spin–orbit coupling, a narrow gap in r²SCAN+rVV10 of a compound of Sb, Te, Hg or Tl can be too wide as well as too narrow.", "With spin–orbit coupling a gap in r²SCAN+rVV10 is usually too narrow, so it needn't be nearer the real one than the gap without."], "structure": {"cell": {"a": 8.445, "c": 7.063}, "sites": [["Tl", "4c", 0, 0.5, 0], ["Cd", "2a", 0, 0, 0], ["Si", "2b", 0, 0, 0.5], ["Te", "8i", 0.1701, 0.1701, 0.2828]], "relaxed_in": "r²SCAN+rVV10", "starting_structure": "a calculated one, made by putting other elements into a structure from the Materials Project or the Crystallography Open Database and relaxing it with the learned potential PET-OMat"}, "values": {"electron_mass_mₑ": 0.52, "electron_masses_by_direction_mₑ": {"in the ab plane": 0.43, "along c": 0.9}, "electron_density_of_states_mass_mₑ": 0.76, "effective_density_of_conduction_states_at_300_K_per_cm3": 1.7e+19, "conduction_bottom_at": "near k = (1, 0, 0.1)", "distance_to_the_next_conduction_band_eV": 0.5, "hole_mass_mₑ": 0.53, "hole_masses_by_direction_mₑ": {"in the ab plane": 0.37, "along c": 2.9}, "hole_density_of_states_mass_mₑ": 0.8, "effective_density_of_valence_states_at_300_K_per_cm3": 1.8e+19, "valence_top_at": "near k = (1, 0, 0.1)", "distance_to_the_next_valence_band_eV": 0.37}, "ground_state": {"method": "r²SCAN+rVV10", "program": "dft", "energy_above_hull_meV_per_atom": 0, "magnetic_order": "none"}, "run_times": {"this_property": ["r²SCAN+rVV10 single point with band energies, 2 runs (8 atoms, 5×5×5 k-mesh): 11 s (bands at 1 k-point) and 19 s (bands at 30 k-points) on 4 vCPUs.", "r²SCAN+rVV10 single point with band energies, 5 runs (8 atoms, 5×5×5 k-mesh): from 10 s (bands at 87 k-points) to 18 s (bands at 320 k-points) on 16 vCPUs (AMD EPYC), summing to 70 s.", "BoltzTraP2, band interpolation and Boltzmann transport (8 atoms, 4 bands, 394 irreducible k-points): 10 s on 4 vCPUs (Intel Xeon).", "Together these used 21 vCPU-minutes."]}}